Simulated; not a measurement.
{"formula": "Nb3S5", "space_group": "P1", "property": "surface energy and work function", "of": {"face": "(0 1 -1)", "terminations": ["half a plane of Nb, with 5 S at 1.23 Å beneath it as cut", "half a plane of Nb, with 5 S at 1.67 Å beneath it as cut"]}, "method": {"name": "r²SCAN on a slab", "program": "dft", "known_error": "In our r²SCAN tests, work functions were 0.2 eV too low on average and up to 0.7 (37 faces of 16 crystals), and five elements' mean surface energies within 21% of measurement; compounds' are untested."}, "notes": ["Those differ slightly, which adds to the error of any difference between the runs, and can by itself fail a check.", "The surface stress is rough: in our test on one face of a metal, it went from 0.8 to 1.9 N/m with the mesh and the thickness.", "The cut leaves half of one plane on each side, and a face that ends in a whole plane can have very different values.", "The cut breaks 6.1 Nb–S (2.37 to 2.56 Å) and 4.1 Nb–Nb (3.23 to 3.38 Å) bonds per nm², for the two new faces together.", "The slab's two sides differ, so its energy and stress are their means, and any pair of numbers is in the order of the terminations.", "The slab is bare and stoichiometric. A learned potential (PET-OMat) chose its cut and starting positions, from which r²SCAN relaxed it, with its middle held. A reconstruction may have been missed, and no other thickness was tried."], "caution": "The crystal's structure or ground state is in some doubt; see the notes after the results.", "values": {"mean_surface_energy_J_per_m2": 0.7, "work_function_eV": [4.68, 4.07], "mean_tensile_surface_stress_averaged_over_directions_N_per_m": 0.0, "outer_atoms_move_out_from_slab_middle_A": [{"Nb": -0.52}, {"Nb": -0.38}]}, "structure": {"cell": {"a": 5.837, "b": 7.149, "c": 7.919, "alpha": 108, "beta": 97.22, "gamma": 105.69}, "sites": [["Nb", "1a", 0, 0, 0], ["Nb", "1a", 0.0749, 0.3158, 0.7797], ["Nb", "1a", 0.198, 0.3944, 0.4002], ["Nb", "1a", 0.4052, 0.7924, 0.7971], ["Nb", "1a", 0.5998, 0.1948, 0.1931], ["Nb", "1a", 0.8027, 0.5901, 0.5963], ["S", "1a", 0.0358, 0.6514, 0.9101], ["S", "1a", 0.1035, 0.9506, 0.6919], ["S", "1a", 0.2344, 0.0426, 0.2971], ["S", "1a", 0.3026, 0.3556, 0.0934], ["S", "1a", 0.4515, 0.4376, 0.7014], ["S", "1a", 0.5008, 0.7468, 0.4949], ["S", "1a", 0.6345, 0.8435, 0.0995], ["S", "1a", 0.7029, 0.1535, 0.8904], ["S", "1a", 0.8197, 0.224, 0.4875], ["S", "1a", 0.9032, 0.5509, 0.2964]], "relaxed_in": "r²SCAN", "starting_structure": "a calculated one from the Materials Project", "slab": {"atoms": 64, "thickness_A": 12.0, "surface_cell": {"a": 8.87, "b": 11.67, "gamma": 70.9}}}, "ground_state": {"method": "r²SCAN", "program": "dft", "energy_above_hull_meV_per_atom": 0, "magnetic_order": "none"}, "notes_on_the_results": {"notes": ["Another cut of this face gives 0.75 J/m², as the mean of its two sides.", "The remaining notes are on the crystal's structure and ground state.", "The ground state's bands, in r²SCAN, touch or overlap only slightly, and that functional can close a real gap."]}, "run_times": {"this_property": ["The learned potential PET-OMat, first guess at the structure, which DFT may not use (16 atoms): 11 s on 4 vCPUs (Intel Xeon).", "The learned potential PET-OMat, screening and relaxations of candidate slabs, 3 runs (at most 112 atoms): from 74 s (1 face) to 6.1 min (22 faces) on 16 vCPUs (AMD EPYC), summing to 8.7 min.", "r²SCAN relaxation in a fixed cell, 4 runs (cell with vacuum): from 71 s (32 atoms, 35 k-points, 6 steps) to 4.0 min (80 atoms, 15 k-points, 8 steps) on 16 vCPUs (AMD EPYC), summing to 10 min.", "r²SCAN single point, 8 runs: from 64 s (16 atoms, 770 k-points) to 2.9 min (80 atoms, 28 k-points, cell with vacuum) on 16 vCPUs (AMD EPYC), summing to 15 min.", "r²SCAN relaxation in a fixed cell, 2 runs (80 atoms, 12 k-points, cell with vacuum): 46 min (12 steps) and 59 min (15 steps) on 16 vCPUs (AMD EPYC).", "r²SCAN single point, 2 runs (80 atoms, 24 k-points, cell with vacuum): 9.8 to 10 min each on 16 vCPUs (AMD EPYC).", "Together these used 42 vCPU-hours.", "These runs were for 6 cuts of its faces together."]}}